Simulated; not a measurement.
{"formula": "Ce2AmN3", "space_group": "Immm", "property": "magnetic ground state among collinear orders", "method": {"name": "r²SCAN", "program": "dft", "known_error": "On compounds of Ce, Yb and the actinides in our tests, it told rightly whether a magnet has a net moment or is an antiferromagnet in 29 of 41, and gave moments to 30 of 43 that have no magnetic order."}, "notes": ["The moments are spins alone, and a site's is that within a sphere whose radius is about 0.4 of its atom's shortest bond.", "A label such as N1 counts that element's sites, in the structure's order.", "The values with spin–orbit coupling rest on a further run, with no atom moved and the spins started along c. All the others leave it out.", "Nearly all the compounds of Am from which the hull is built are copies of like elements' compounds, so a missing competing phase is likelier than usual.", "r²SCAN leaves the 4f electron of trivalent Ce at the Fermi level, which can make an insulator a metal. A partly filled 4f shell has several states in r²SCAN, and a calculation can end in one that is up to 0.1 eV per atom above the lowest.", "A partly filled 5f shell has several states in r²SCAN, and a calculation can end in one that is up to 0.1 eV per atom above the lowest, with another gap and another ranking of the magnetic orders. In our tests, r²SCAN's volumes for metals with moments on americium ran from 4 to 15% too large. In our tests against measurement, r²SCAN bound trivalent americium too weakly, by about 0.8 eV for each Am atom, and tetravalent by 0.4. So it can make americium divalent where it really isn't.", "The moments on americium are the spins alone, without the orbital moment. In trivalent americium, the usual kind, the orbital moment cancels the spin, so americium may really have no moment.", "DFT can miss strong correlation in the 5f bands of americium, so the real states at the Fermi level may be quite different.", "r²SCAN can give a metal moments that are too large, or that the real one lacks, and can choose the wrong order.", "The moment on Ce is the spin alone, without the orbital moment, which opposes the spin and is usually larger."], "caution": "Some of these results are doubtful; see the notes after them.", "values": {"magnetic_order": "antiferromagnetic", "kind_of_order_is_decided_in_this_method": true, "net_moment_μB_per_formula_unit": 0.0, "site_moments_μB": {"Ce": [0.43, -0.43], "Am": [5.73, -5.73], "N1": [0.12, -0.12], "N2": [0.1, -0.1]}, "with_spin_orbit": {"sizes_of_spin_moments_μB": {"Ce": 0.38, "Am": 5.49}}, "without_it_on_the_same_k_points": {"sizes_of_spin_moments_μB": {"Ce": 0.43, "Am": 5.73}}, "list_of_orders": [{"order": "the ground state's order (spins opposed in none of the Am–Am pairs at 3.57 Å, none at 5.07 Å, all at 6.19 Å, none at 6.20 Å and 1/5 of the Am–Ce pairs at 3.57 Å)", "energy_meV_per_magnetic_atom": -6.4}, {"order": "parallel spins", "energy_meV_per_magnetic_atom": 0}, {"order": "spins opposed in none of the Am–Am pairs at 3.57 Å, all at 5.07 Å, half at 6.19 Å, all at 6.20 Å and 2/5 of the Am–Ce pairs at 3.57 Å", "energy_meV_per_magnetic_atom": 6.4}]}, "structure": {"cell": {"a": 3.563, "b": 5.073, "c": 10.704}, "sites": [["Ce", "4i", 0, 0, 0.334], ["Am", "2a", 0, 0, 0], ["N", "2d", 0.5, 0, 0.5], ["N", "4j", 0.5, 0, 0.1723]], "relaxed_in": "r²SCAN", "starting_structure": "a guess, made by putting other elements into another crystal's structure, with its cell estimated from like compounds, by learned potentials and a fit to DFT's volumes"}, "ground_state": {"method": "r²SCAN", "program": "dft", "energy_above_hull_meV_per_atom": 5}, "notes_on_the_results": {"notes": ["By their coarse meshes of k-points, the list's energies can be several meV off.", "Spins are parallel out to 5.07 Å, and opposed in 2/3 of the Am–Am pairs at 6.19 Å and in none at 7.13 Å. The spins form alternating (001) layers, 5.4 Å apart. The pairs of Am spins that N bridges at over 140° are Am–N–Am at 5.07 Å (180°), all parallel.", "This is the lowest state found from 12 collinear starts. The list's distances and energies, per Am, are from rougher runs with fewer k-points, on the structure relaxed from parallel spins. With the two compared states relaxed and with the full k-points, this state lies 10.4 meV per Am below parallel spins. The list leaves out further states, from +8.6 up."]}}